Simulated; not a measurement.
{"formula": "GaPTeS3", "space_group": "P1", "property": "Bader charges", "method": {"name": "r²SCAN+rVV10, with Bader's analysis of the density", "program": "our DFT code", "known_error": "In our tests on over 100 crystals, our DFT code's and VASP's mean charges of an element differed by 0.01 e in the median, and by about 0.3 e at most, in perchlorates, where our DFT code's match a calculation with all the electrons."}, "notes": ["A Bader charge is not an oxidation state: in a salt it's usually smaller, and in an alloy it also counts how the atoms share the space.", "Our own script averages the atoms' charges, and gives any maximum of the density on a bond between two like atoms of a non-metal or metalloid to those atoms.", "The values leave out spin–orbit coupling.", "The remaining notes are on the crystal's structure and ground state.", "The gap in r²SCAN+rVV10 is typically 20 to 30% too narrow, by our tests."], "structure": {"cell": {"a": 5.595, "b": 5.894, "c": 5.936, "alpha": 115.59, "beta": 117.56, "gamma": 90.86}, "sites": [["Ga", "1a", 0, 0, 0], ["P", "1a", 0.2647, 0.7768, 0.5118], ["Te", "1a", 0.8523, 0.4099, 0.2385], ["S", "1a", 0.1552, 0.091, 0.7406], ["S", "1a", 0.3665, 0.8762, 0.2682], ["S", "1a", 0.5955, 0.6699, 0.7508]], "relaxed_in": "r²SCAN+rVV10", "starting_structure": "a calculated one from the Open Quantum Materials Database"}, "values": {"mean_charges_e": {"Ga": 1.12, "P": 1.04, "Te": -0.01, "S": -0.72}, "mean_basin_volumes_Å3": {"Ga": 14.1, "P": 12.9, "Te": 37.5, "S": 28.8}}, "ground_state": {"method": "r²SCAN+rVV10", "program": "our DFT code", "energy_above_hull_meV_per_atom": 74, "magnetic_order": "none"}, "run_times": {"this_property": ["Our DFT code, r²SCAN+rVV10 single point with Bader charges (6 atoms, 294 k-points): 12 s on 16 vCPUs (AMD EPYC)."]}}